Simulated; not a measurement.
{"material": "amorphous Si₈₈Al₁₂ oxynitride with 66% N", "nominal_atomic_percent": {"Al": 4.88, "N": 39.16, "O": 20.17, "Si": 35.79}, "how_its_cells_were_made": "The learned potential PET-MAD-S 1.6 cooled 6 melts of about 100 atoms (starting temperature 3700 to 4200 K) at 82 to 91 K/ps, with its pressure corrected to DFT's, to 45% of their starting temperature, and then to 300 K in a few ps. VASP, in r²SCAN+rVV10 without spin, then relaxed each glass's atoms and volume at 0 K. Springs kept the hot anions from pairing. So fast a quench leaves more disorder than a real glass has, and the composition may really crystallise or unmix.", "cell": "Number 1 of 6. One cell's values scatter about the glass's.", "atoms_in_the_cell": {"Al": 5, "N": 39, "O": 21, "Si": 36}, "structure": {"method": "A learned potential's quench, last relaxed in r²SCAN+rVV10 by our DFT code.", "cubic_cell_side_angstrom": 10.381, "positions_angstrom": {"Al": [[6.12, 1.31, 2.19], [1.45, 3.18, 2.45], [1.99, 2.64, 5.19], [9.39, 4.38, 7.46], [7.81, 5.61, 9.89]], "N": [[7.3, 9.05, 8.14], [9.96, 3.26, 2.89], [6.17, 2.82, 1.09], [0.84, 6.82, 4.3], [1.9, 4.36, 4.46], [5.32, 10.04, 9.82], [1.73, 5.41, 6.87], [3.58, 1.73, 9.22], [2.45, 4.23, 9.37], [2.6, 2.69, 6.91], [5.69, 5.59, 1.57], [9.02, 7.1, 0.19], [6.43, 4.79, 8.74], [5.53, 7.37, 3.89], [1.73, 10.28, 2.56], [8.13, 3.17, 7.29], [4.3, 0.71, 1.96], [8.57, 4.23, 0.58], [6.59, 6.53, 6.52], [0.23, 9.32, 5.59], [6.33, 1.86, 8.24], [8.25, 1.43, 1.76], [1.64, 2.17, 0.82], [9.52, 5.23, 5.84], [5.58, 3.7, 6.14], [10.18, 8.39, 8.12], [4.76, 4.07, 3.54], [9.65, 8.6, 2.89], [4.85, 8.41, 1.47], [8.5, 1.58, 9.74], [0.05, 10.08, 0.68], [6.94, 2.34, 3.82], [7.27, 7.5, 2.27], [6.44, 10.12, 3.23], [8.8, 0.83, 4.42], [7.18, 5.16, 4.18], [1.16, 5.03, 1.55], [6.09, 7.22, 9.67], [9.07, 0.51, 7.18]], "O": [[4.2, 0.42, 7.3], [1.68, 0.06, 7.64], [6.25, 0.37, 5.79], [4.23, 6.44, 7.91], [1.15, 6.56, 9.51], [3.7, 0.17, 4.71], [0.32, 3.46, 8.03], [2.69, 9.91, 0.15], [9.09, 5.82, 8.51], [8.57, 7.54, 5.06], [3.46, 6.38, 0.25], [0.61, 1.69, 5.41], [2.32, 7.99, 6.9], [9.34, 5.97, 2.54], [4.8, 8.57, 6.13], [1.4, 7.71, 1.73], [3.67, 3.66, 1.15], [2.55, 2.14, 3.55], [7.73, 9.5, 0.42], [3.89, 6.18, 5.47], [3.11, 6.16, 2.99]], "Si": [[3.48, 5.07, 4.13], [6.46, 3.49, 7.54], [1.81, 3.95, 7.81], [5.08, 0.98, 8.81], [5.13, 3.99, 1.76], [8.03, 6.03, 5.45], [10.01, 7.03, 9.23], [6.14, 3.74, 4.61], [4.76, 10.15, 5.87], [10.01, 8.09, 4.49], [2.98, 6.52, 6.91], [7.81, 2.69, 0.56], [7.1, 0.68, 4.46], [8.09, 1.69, 8.08], [0.61, 9.12, 2.04], [1.52, 6.43, 2.72], [1.08, 9.01, 7.09], [8.73, 2.13, 3.26], [9.91, 0.57, 5.65], [2.78, 1.26, 7.75], [8.85, 7.4, 1.84], [9.72, 4.58, 1.78], [8.83, 0.34, 0.53], [2.91, 2.87, 10.3], [1.57, 0.51, 0.87], [4.96, 6.87, 0.64], [3.13, 0.62, 3.19], [5.86, 6.25, 8.14], [6.65, 8.91, 9.64], [8.81, 9.33, 7.76], [5.37, 7.19, 5.51], [0.76, 5.44, 5.35], [4.22, 9.85, 0.77], [6.48, 6.19, 3.01], [2.08, 5.56, 10.38], [6.04, 8.58, 2.75]]}}, "density": {"method": "The volume that VASP's r²SCAN+rVV10 gave after the learned potential's quench.", "known_error": "It was 4% from the measured density (root mean square) in 45 oxide glasses and dense films.", "g_per_cm3": 3.01}, "thermal_conductivity": {"method": "Calculated by the harmonic theory of Allen and Feldman, in r²SCAN+rVV10 without spin, by our plane-wave PAW DFT code. That relaxed the cell's atoms again at its volume, to 0.003 eV/Å, and found its force constants by perturbation theory, at 500 eV and Γ. They were interpolated to 4×4×4 wavevectors, with the long-ranged forces of the Born charges. A mode's diffusivity sums its couplings to the others by the heat flux, and we gave that sum's delta function a Gaussian's standard deviation of 1.7 meV, which is four spacings of the lower half of the modes. The modes have Bose–Einstein statistics, and the structure is frozen at every temperature. Anharmonicity, the long free paths of sound waves, any electrons' heat and a film's interfaces are left out.", "known_error": "It usually reads low, and it failed its check on films. For about 55 bulk oxide glasses at room temperature, it gave a median 0.8 of the measured value, and 0.65 to 1.1 for eight in ten. About a quarter of those were measured as diffusivities, which we multiplied by our own heat capacities. For 19 oxide and nitride films the median was 0.8 too, but that range was 0.5 to 1.6, and it predicted the changes between one laboratory's films no better than assuming none. In–Zn and In–Ga–Zn oxides read 0.45 to 0.75, and no oxide of Hf or Zr could be checked. Other temperatures are nearly unchecked, and the cold values can be much lower still, as Si₃N₄'s was at 100 K.", "cautions": ["Some of these results are doubtful; see the notes after them."], "at_300_k_w_per_m_k": 1.36, "along_x_y_and_z_at_300_k_w_per_m_k": [1.36, 1.49, 1.24], "by_temperature_w_per_m_k": {"100 K": 0.519, "150 K": 0.826, "200 K": 1.06, "250 K": 1.23, "300 K": 1.36, "400 K": 1.54, "500 K": 1.65, "600 K": 1.72}, "notes_on_the_results": {"cautions": ["In this cell, halving or doubling the Gaussian changes the value at 100 K by 17%."]}}, "dielectric_response": {"method": "Perturbation theory in r²SCAN+rVV10 by our DFT code, on a shifted 2×2×2 mesh, with the ions' part from the harmonic modes at Γ. One soft mode can dominate that part in a cell.", "known_error": "These weren't themselves checked against measurements. In 356 oxide cells both constants were a median 2% above those of a method in VASP, whose static constant erred by about 25% against measured oxides. That one was 1.6 to 1.8 times too high for five of nine films with much La or Zr, and only 0.4 to 0.6 of the four highest measured constants, those of Nb₂O₅, SrTa₂O₆, LaLuO₃ and a bismuth borate.", "electronic_dielectric_constant": 3.59, "static_dielectric_constant": 7.71, "mean_born_charges_e": {"Al": 2.84, "N": -2.32, "O": -2.0, "Si": 3.29}}, "run_times": ["r²SCAN+rVV10 relaxation, perturbation theory with a field and Allen–Feldman sums in our DFT code (101 atoms): 301 s on 16 vCPUs (AMD EPYC)."]}